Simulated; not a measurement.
{"formula": "BaMoO3(SeO3)", "space_group": "P2_1/c", "property": "point defect", "of": {"defect": "V on Mo's site"}, "method": {"name": "DD-RSH-CAM supercell at one k-point, with the atoms held where r²SCAN left them after a search in PBEsol, and corrected for its size", "program": "Our DFT code for the hybrid's energies, with VASP 6.6.1 for the search and the defect's orbitals, our DFT code for the band gap and the permittivities, and pydefect 0.10.1 for the correction", "known_error": "Only four levels of V to Ni in semiconductors were checked, which were 0.5 eV from measured ones on average and up to 1.2. Those checks against measurement, and any on this hybrid's levels in the notes, took its energies from VASP, and weren't repeated with our DFT code's, which are used here."}, "notes": ["Charges from +3 to −1 were calculated, in a supercell of 72 atoms whose images lie 10.0 Å apart. There, at one mean-value k-point, away from Γ, VASP relaxed 23 defect structures with PBEsol, and then, with r²SCAN, the best at each charge that the defect held. A relaxation stops, often at its first step in the second functional, once it is predicted to gain under 4 meV more in the first or 8 meV in the second, and that gain is counted. One that runs out of steps may have up to 50 meV left. The size correction (after Kumagai and Oba) uses a static permittivity of 10.4 to 14.5 by axis.", "This V has no valence electron left to give once the defect's charge is −1, so at +1 and +3 the further holes are on the host's atoms. Only the nearest neighbours are listed, so longer bonds may be left out.", "The remaining notes are on the crystal's structure and ground state.", "In a wide-gap oxide of Ti, V, Nb, Ta, Mo or W, the gap in r²SCAN is typically 0 to 15% below the measured edge of absorption, by our tests."], "caution": "Some of these results are doubtful; see the notes after them.", "structure": {"cell": {"a": 6.274, "b": 10.217, "c": 8.399, "beta": 95.21}, "sites": [["Ba", "4e", 0.2335, 0.1906, 0.0124], ["Mo", "4e", 0.2731, 0.5793, 0.2319], ["Se", "4e", 0.2084, 0.6025, 0.8243], ["O", "4e", 0.0611, 0.0173, 0.2254], ["O", "4e", 0.0834, 0.7388, 0.7409], ["O", "4e", 0.1058, 0.6137, 0.0043], ["O", "4e", 0.3114, 0.088, 0.6982], ["O", "4e", 0.3163, 0.5894, 0.4414], ["O", "4e", 0.4927, 0.153, 0.3258]], "relaxed_in": "r²SCAN", "starting_structure": "a calculated one from the Materials Project"}, "values": {"host_band_gap_eV": 5.81, "stable_charges": [3, 1, -1], "transition_levels": [{"charges": "+3/+1", "above_valence_band_eV": 2.17, "below_conduction_band_eV": 3.64}, {"charges": "+1/-1", "above_valence_band_eV": 3.07, "below_conduction_band_eV": 2.74}]}, "ground_state": {"method": "r²SCAN", "program": "our DFT code", "energy_above_hull_meV_per_atom": 0, "magnetic_order": "none"}, "notes_on_the_results": {"notes": ["VASP then ran DD-RSH-CAM on five of the defect's structures and on the perfect cell, with the atoms held. Those are the states that were stable in r²SCAN or might become so, with any other spin that lay lowest in PBEsol but that neither of the two could hold, and the hybrid hasn't tested any other charge. The valence-band top is the perfect cell's highest level, moved by r²SCAN's step from its k-point to the true top, and the gap of 5.8 eV is DD-RSH-CAM's by our DFT code. DD-RSH-CAM's share of exact exchange falls from 100% at short range to 27% at long range, which is the inverse of the crystal's electronic permittivity, and is half way between at 0.4 Å. Where a band edge is made of d levels whose shell isn't full, DD-RSH-CAM's gap can be far too wide: by 1 to 3 eV in the monoxides from MnO to NiO (Liu et al., 2020, J. Phys.: Condens. Matter 32, 015502). In our tests it is 0.7 eV too wide in TiO₂, whose shell is empty, and in LiCoO₂, whose cobalt has no moment, it is 6.5 eV where HSE06 gives 4.2. Our DFT code then ran each of VASP's DD-RSH-CAM supercells again, with its own PAW files, starting from VASP's spins, and sought no other spin. The hybrid's energies and forces, the potentials for its size corrections and the perfect cell's levels are all our DFT code's. VASP's runs give only the shapes and heights of the defect's orbitals, which decide whether a state counts, and the atoms' shares of the spin.", "As the Fermi level rises through the gap, the defect's charge goes from +3 to +1, then −1. (+3/+1) lies 2.17 eV above the valence-band top and 3.64 eV below the conduction-band bottom. It takes more than one electron at once (negative U), and there the charge +2 lies 1.19 eV higher. (+1/−1) lies 3.07 eV above the valence-band top and 2.74 eV below the conduction-band bottom. It takes more than one electron at once (negative U), and there the charge 0 lies 0.48 eV higher.", "At a charge of −1, it has 4 O at 1.70 to 2.11 Å, where Mo had 4 O at 1.75 to 2.13 Å. At a charge of +1, it has 4 O at 1.64 to 1.97 Å, where Mo had 4 O at 1.75 to 2.13 Å (of which 1 O is now 2.43 Å away), and lies 0.3 Å off the site, and one O atom has moved 1.2 Å off its site. At a charge of +3, it has 4 O at 1.64 to 2.06 Å, where Mo had 4 O at 1.75 to 2.13 Å (of which 1 O is now 2.27 Å away), and lies 0.3 Å off the site, and 2 O atoms have moved 1.1 Å off their sites.", "At a charge of +3, DD-RSH-CAM leaves a force of 2.9 eV/Å, net of any in the perfect cell, on an atom, so that state might gain up to some tenths of an eV by relaxing.", "Where this defect's charge is +3, an atom has left its site, or a carrier lies some way off, so the defect has no clear centre. The size correction's point charge is then put at whichever of several places, among the defect's parts, makes the correction largest. One point charge describes so extended a defect only roughly, so that energy and its levels are less sure.", "At a charge of +3 at least one starting structure didn't settle, or rearranged the whole cell, and is left out. Where V has a partly filled d or f shell, its levels are less sure, since its structures and spins come from semilocal functionals, and a hybrid too can misplace such a shell."]}, "run_times": {"this_property": ["Our DFT code, r²SCAN DFPT permittivity and Born charges with their ground state (36 atoms, 24 k-points, further k-points of its own for the field's response): 37 s on 16 vCPUs (AMD EPYC).", "Our DFT code, RPA@r²SCAN dielectric matrix at one q-point with its ground state (36 atoms, 2 k-points, 2,237 empty bands, 100 eV screening cutoff): 2.7 min on 16 vCPUs (AMD EPYC).", "Our DFT code, DD-RSH-CAM single point (36 atoms, 12 k-points): 2.9 min on 16 vCPUs (AMD EPYC).", "Our DFT code, DD-RSH-CAM's screened stand-in single point with band energies (36 atoms, 12 k-points, bands at 2 k-points): 4.8 min on 16 vCPUs (AMD EPYC).", "Our DFT code, r²SCAN single point (36 atoms, 24 k-points): 34 s on 4 vCPUs (AMD EPYC).", "Our DFT code, HSE06 single point with band energies (36 atoms, 12 k-points, bands at 2 k-points): 4.0 min on 16 vCPUs (AMD EPYC).", "Our DFT code, r²SCAN single point with band energies (36 atoms, 45 k-points, bands at 4 k-points): 14 s on 16 vCPUs (AMD EPYC).", "Our DFT code, r²SCAN DFPT Γ-point phonons, permittivity and Born charges with their ground state (36 atoms, 24 k-points, further k-points of its own for the field's response): 2.3 min on 16 vCPUs (AMD EPYC).", "pydefect, finite-size charge corrections, 32 runs: 2 to 6 s each on 4 vCPUs, summing to 85 s.", "Our DFT code, DD-RSH-CAM single point of a supercell, 6 runs (72 atoms, 1 k-point): from 3.0 min to 38 min (spin-polarised) on 4 vCPUs (Intel Xeon), summing to 68 min.", "Its runs, timed or not, include those on the perfect crystal, and the semilocal search for the defect's structures."]}}